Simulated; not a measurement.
{"formula": "CoF2", "space_group": "P4_2/mnm", "property": "relaxed structure and ground state", "method": {"name": "r²SCAN", "program": "VASP 6.6.1", "in_general": "The crystal is relaxed with density functional theory in VASP, a plane-wave PAW code, using r²SCAN, a meta-GGA functional, with spin. DFT starts from a learned potential's guess (PET-MAD or PET-OMat) where that lies near the starting structure, and from the starting structure too where the guess goes far. A few collinear magnetic orders are tried wherever a moment survives, and the relaxation keeps the starting symmetry unless such an order lowers it. All this is at 0 K, for perfectly ordered crystals, without zero-point energy, spin–orbit coupling, a Hubbard U or long-range dispersion forces. VASP gives the energies, forces and stresses, and our own optimiser moves the atoms and the cell, with the stress corrected for the finite cutoff."}, "structure": {"cell": {"a": 4.664, "c": 3.186}, "sites": [["Co", "2a", 0, 0, 0], ["F", "4f", 0.3038, 0.3038, 0]], "relaxed_in": "r²SCAN", "starting_structure": "a measured one from the Crystallography Open Database", "before_relaxation": {"space_group": "P4_2/mnm", "cell": {"a": 4.696, "c": 3.179}, "sites": [["Co", "2a", 0, 0, 0], ["F", "4f", 0.3034, 0.3034, 0]]}}, "values": {"volume_Å3_per_atom": 11.55, "density_g_per_cm3": 4.65, "formation_energy_eV_per_atom": -2.261, "cohesive_energy_eV_per_atom": 4.39, "band_gap_eV": 1.78, "least_direct_gap_eV": 1.83, "magnetic_order": "antiferromagnetic", "net_spin_moment_μB_per_formula_unit": 0.0, "largest_atomic_spin_moment_μB": 2.6}, "measured": ["Measured at 293 K: a = 4.696 Å and c = 3.179 Å (O'Toole and Streltsov, Acta Crystallographica B, 2001; COD 2103614). The relaxed volume is 1.1% smaller. In the measured cell, the relaxed fractional coordinates put every atom within 0.01 Å of its measured place."], "notes_on_the_results": {"notes": ["Relaxed CoF₂: space group P4_2/mnm, 6 atoms in the primitive cell, 11.55 Å³ per atom, 4.65 g/cm³", "Neighbours: Co has 6 F (2 at 2.00 and 4 at 2.05 Å) [CoF₆ octahedron, angles 78 to 102°]. F has 3 Co (1 at 2.00 and 2 at 2.05 Å). The shortest Co–Co distance is 3.19 Å.", "Formation energy: −2.261 eV per atom, from ferromagnetic fcc Co (space group Fm-3m, lower in r²SCAN than its usual form) and F₂ molecules.", "Cohesive energy: 4.39 eV per atom, from free atoms. The elements' own are Co 4.70, F 0.84. These all leave out spin–orbit coupling, which usually lowers a free atom's energy more than a bound one's, and so would probably lower the crystal's cohesive energy by up to about 0.03 eV per atom.", "Magnetism: antiferromagnetic, with no net moment. Spins are parallel out to 3.19 Å, and opposed in all of the Co–Co pairs at 3.66 Å and in none at 4.66 Å. The spins form alternating (100) layers, 2.3 Å apart. The moments within atomic spheres, whose radii are about 0.4 of each atom's shortest bond and so grow with it, are Co ±2.60 μB.", "This is the lowest state found from 12 collinear starts. On the structure relaxed from parallel spins, rougher runs with fewer k-points give the states these energies in meV per Co, by the share of Co–Co pairs that are opposed: this order (none at 3.20 Å, all at 3.66 Å and none at 4.66 Å), −16.2; half at 3.20 Å, 3/4 at 3.66 Å and none at 4.66 Å, −15.6; half at 3.20 Å, 3/4 at 3.66 Å and 1/4 at 4.66 Å, −14.4; all at 3.20 Å, half at 3.66 Å and all at 4.66 Å, −11.6; parallel, 0. With each relaxed and with the full k-points, this state lies 16.5 meV per Co below parallel spins. The list leaves out further states, from −11.3 up.", "Band gap (r²SCAN): 1.78 eV, indirect, from M to A. The least direct gap is 1.83 eV, at R."]}, "run_times": {"this_calculation": ["VASP, r²SCAN single point, 18 runs: from 34 s (6 atoms, 72 k-points, light settings) to 24 min (24 atoms, 20 k-points, spin-polarised, light settings) on 4 vCPUs (AMD EPYC), summing to 97 min.", "The learned potential PET-OMat, finite-difference Hessian to precondition DFT's relaxation, 2 runs (6 atoms): 12 to 14 s each on 4 vCPUs (AMD EPYC).", "VASP, r²SCAN relaxation (6 atoms, 72 k-points, spin-polarised, 2 steps): 3.0 min on 4 vCPUs (AMD EPYC).", "VASP, r²SCAN relaxation (6 atoms, 300 k-points, spin-polarised, 2 steps): 94 s on 16 vCPUs (AMD EPYC).", "VASP, r²SCAN single point with band energies (6 atoms, 300 k-points, bands at 222 k-points, spin-polarised): 3.6 min on 16 vCPUs (AMD EPYC).", "Together these used 8.0 vCPU-hours."]}}